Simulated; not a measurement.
{"formula": "PtBi", "space_group": "P6_3/mmc", "property": "dilute substitutional solute", "of": {"solute": "Ga"}, "method": {"name": "r²SCAN supercell, relaxed in a fixed cell and corrected for its strain", "program": "dft", "known_error": "In pure non-magnetic metals, plain r²SCAN missed 22 measured heats of solution by 0.13 eV on average and up to 0.5, 32 changes of volume by 0.6 Å³ and up to 3.8, with transition metals' the worst, and 18 bindings with a vacancy by 0.07 eV and up to 0.2, and all three heats at saturation were 0.3 to 0.7 eV too high; no compound was checked."}, "notes": ["One atom of Ga took the place of one of Bi or Pt in a supercell of 48 atoms that repeats every 10.4 Å, and the atoms were relaxed in the fixed cell. Each of two unlike sites was calculated.", "The values leave out spin–orbit coupling."], "caution": "The crystal's structure or ground state is in some doubt; see the notes after the results.", "structure": {"cell": {"a": 4.381, "c": 5.539}, "sites": [["Pt", "2a", 0, 0, 0], ["Bi", "2c", "1/3", "2/3", 0.25]], "relaxed_in": "r²SCAN", "starting_structure": "a measured one from the Crystallography Open Database"}, "values": {"replaces": "Bi", "heat_of_solution_from_its_element_eV": -0.93, "chemical_potential_of_the_replaced_atom_for_that_heat_from_its_element_eV": -0.56, "heat_of_solution_at_saturation_eV": 0.51, "change_of_volume_Å3_per_solute_atom": -11.3}, "ground_state": {"method": "r²SCAN", "program": "dft", "energy_above_hull_meV_per_atom": 0, "magnetic_order": "none"}, "notes_on_the_results": {"notes": ["Its heat of solution on Bi is −0.93 eV, counted from α-Ga (space group Cmce), so dissolving it gives off heat. That is for the growth of the host that favours the solute most, with a chemical potential, counted from the element at 0 K, of −0.56 eV for Bi, in equilibrium with elemental Pt. The heat would be 0.38 eV on Pt, in the growth that favours each. So those differences needn't be site preferences. The Ga prefers the site of Bi to that of Pt by 1.59 eV where the host is grown poorest in Bi, and the site of Bi to that of Pt by 1.02 eV where it is poorest in Pt. At saturation the heat on Bi is 0.51 eV, with chemical potentials, counted from the elements at 0 K, of −1.15 eV for Ga and −0.27 eV for Bi, in equilibrium with solid PtBi₂ from the Materials Project and solid Pt₃Ga₂ (structure by analogy). That heat depends on how stable solid Pt₃Ga₂ really is, for which only a predicted structure was used. The higher the heat at saturation, the less dissolves.", "With the Ga on Bi, relaxing moves the nearest atoms: 6 Pt by 0.20 Å inwards. The Ga stays on the site, and as nearest neighbours has 6 Pt at 2.68 Å. By the cell's stress and the host's bulk modulus, each atom of Ga would shrink the crystal by 11.3 Å³, or 49% of a mean atom's volume. For the fixed cell's strain, 0.03 eV has been taken off its energy there. This state has no moments, and no run started with one on the solute.", "On Pt the Ga would change the volume by +4.4 Å³, and has 2 Pt at 2.54 Å and 6 Bi at 3.01 Å.", "No site between the atoms was calculated. Each cell was relaxed again after the Ga had been pushed 0.3 Å off its place, so that no symmetry could hold it. That gained no more than 0.02 eV. A lower form may still have been missed. Zero-point motion and the entropy of vibrations are left out.", "The remaining notes are on the crystal's structure and ground state.", "Learned potentials relaxed some other structures of this formula and put them higher, and DFT didn't calculate them, so one may still be lower."]}, "run_times": {"this_property": ["Choice of a supercell: 4 s on 16 vCPUs (AMD EPYC).", "r²SCAN single point, 3 runs (4 atoms, 1,536 k-points): 11 to 13 s each on 4 vCPUs, summing to 36 s.", "r²SCAN single point, 4 runs (48 atoms): from 37 s (3×3×3 k-mesh, spin-polarised) to 84 s (128 k-points) on 16 vCPUs (AMD EPYC), summing to 4.0 min.", "r²SCAN relaxation in a fixed cell, 6 runs (48 atoms, 3×3×3 k-mesh): from 27 s (4 steps) to 1.8 min (5 steps) on 16 vCPUs (AMD EPYC), summing to 6.7 min.", "Together these used 2.9 vCPU-hours.", "Its runs, timed or not, include those on the perfect crystal, but not any shared ones behind its elements' energies and its competing phases."]}}